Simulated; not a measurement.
{"formula": "Al4SiO8", "space_group": "C2/m", "property": "point defect", "of": {"defect": "Al vacancy", "site": ["Al", "4i", 0.4611, 0, 0.2804]}, "method": {"name": "r²SCAN supercell at one k-point, searched from several starting structures in PBEsol, corrected for its size, and set against HSE06's band edges", "program": "VASP 6.6.1, with our DFT code for the band edges and the permittivity, and pydefect 0.10.1 for the correction", "known_error": "This sort of defect wasn't checked systematically, but donors' levels deeper than 0.1 eV were 0.4 eV from measured ones on average, and anion vacancies' 0.6 eV, and localised holes were up to 0.8 eV too deep; formation energies were 0.5 eV off for Schottky and Frenkel pairs, nearly all in halides, and a like calculation of neutral oxygen vacancies was 0.8 eV off."}, "notes": ["At a charge of −1 or above, the vacancy's holes can bond the anions around it in many ways. So further starting structures brought those anions together, or moved one towards the empty site. The most promising new structures, if any, were also relaxed in r²SCAN, and count where it finds them clearly lower. A still lower one isn't ruled out.", "The remaining notes are on the crystal's structure and ground state.", "The gap in r²SCAN is typically 20 to 30% too narrow, by our tests."], "caution": "Some of these results are doubtful; see the notes after them.", "structure": {"cell": {"a": 11.779, "b": 2.854, "c": 9.036, "beta": 125.56}, "sites": [["Al", "4i", 0.2415, 0, 0.6399], ["Al", "4i", 0.4611, 0, 0.2804], ["Si", "2a", 0, 0, 0], ["O", "4i", 0.1116, 0, 0.6974], ["O", "4i", 0.1577, 0, 0.2116], ["O", "4i", 0.3558, 0, 0.5391], ["O", "4i", 0.4427, 0, 0.0728]], "relaxed_in": "r²SCAN", "starting_structure": "a calculated one from the Open Quantum Materials Database"}, "values": {"host_band_gap_eV": 6.63, "stable_charges": null, "transition_levels": [{"charges": "-1/-2", "above_valence_band_eV": null, "below_conduction_band_eV": null}, {"charges": "-2/-3", "above_valence_band_eV": 3.55, "below_conduction_band_eV": 3.08, "kind": "hole localised at the defect"}], "formation_energy_with_fermi_level_at_valence_band_top_eV": {"+1": 4.51, "-1": null, "-2": 7.67, "-3": 11.22}, "formation_energy_with_fermi_level_in_mid_gap_eV": 1.04, "growth_for_these_energies": {"favours_the_defect": "most", "chemical_potentials_from_elements_at_0_K_eV": {"Al": -6.62}, "in_equilibrium_with": ["the phases into which the crystal would decompose, in its place", "O₂ gas at 1000 K and 1 bar", "solid Al₂O₃ from the Materials Project"]}, "opposite_growth": {"chemical_potentials_from_elements_at_0_K_eV": {"Al": -1.44}, "in_equilibrium_with": ["the phases into which the crystal would decompose, in its place", "elemental Si", "solid Al₂O₃ from the Materials Project", "solid Al₂SiO₅ from the Materials Project"], "adds_to_formation_energy_eV": 5.18}, "unpaired_electrons": {"-2": 1, "-3": 0}, "capture_of_a_carrier": {"charge_before": -2, "captures": "electron", "zero_phonon_line_eV": 3.08, "relaxation_energy_eV": 1.58, "mean_phonon_energy_meV": 84, "huang_rhys_factor": 18.7, "classical_barrier_to_nonradiative_capture_eV": 0.36, "emission_peak_if_radiative_eV": 1.5, "emission_width_at_300_K_eV": 0.89}}, "ground_state": {"method": "r²SCAN", "program": "our DFT code", "energy_above_hull_meV_per_atom": 61, "magnetic_order": "none"}, "notes_on_the_results": {"notes": ["Charges from +1 to −3 were calculated, in a supercell of 104 atoms whose images lie 10.7 Å apart. There, at one mean-value k-point, away from Γ, VASP relaxed 35 defect structures with PBEsol, and then, with r²SCAN, the best at each charge that the defect held. A relaxation stops, often at its first step in the second functional, once it is predicted to gain under 4 meV more in the first or 8 meV in the second, and that gain is counted. One that runs out of steps may have up to 50 meV left. The size correction (after Kumagai and Oba) uses a static permittivity of 7.1 to 10.0 by axis. Of two sites it is on the one that is lowest at a charge of −3, by 1.45 eV in PBEsol. Its other charges were started only there, and on another site its levels may differ.", "Aligned by the mean electrostatic potential, HSE06's valence-band top lies 0.94 eV below r²SCAN's, and its conduction-band bottom 0.15 eV above r²SCAN's, whose gap is 5.54 eV with the supercell's settings. Unless it is said below, a deep level stays put while those edges move, so its depth changes by that edge's shift.", "The level (−1/−2) isn't given: a further hole may well be held like the one before it, but this method can't show how deeply. At the level (−2/−3) the hole is localised on a single O (one with 2 Si neighbours). Its energy is taken from the orbital that it empties, in the distorted cell with that orbital filled, since r²SCAN would spread it out, and moves with the valence-band top from r²SCAN to HSE06.", "At a charge of −3, one Al atom nearby moves 1.8 Å, to lie between two empty sites, and then has 6 O at 1.89 to 1.95 Å. At a charge of +1, one O atom nearby moves 2.3 Å, into the empty site, and then has 2 O at 1.62 Å. At a charge of −2 the defect has the localised hole. 83% of its orbital is on one O. The O's 2 bonds to Si, of 1.71 Å, lengthen by 0.15 Å. Two other bonds of 2.00 Å, each between one O and one Si, shorten by 0.17 Å.", "These energies put the crystal 61 meV per atom above its competing phases of other formulas, so it is taken as level with them, which narrows the chemical potentials' range or fixes them.", "At a charge of −2 the defect can capture an electron from the conduction-band bottom, which frees 3.08 eV. The atoms then move, by 1.3 amu^½ Å in mass-weighted distance, and give 1.58 eV to phonons, so the emission peaks at 1.50 eV. Of that relaxation, 0.48 eV is the correction for the cell's size, mostly for the ions' polarisation beyond it. The motion and its forces are only those within the cell. By the forces that set off that motion, the phonons' mean energy is 84 meV, and so the Huang–Rhys factor is 19. That makes the band 0.86 eV wide at half its height in the cold, and 0.89 eV at 300 K. The two states' parabolas cross 0.36 eV up, which is the classical barrier to capture without light. Any error in HSE06's gap passes into these energies. Stiff modes rule the phonons' mean energy, so the Huang–Rhys factor is a lower bound. In our tests in GaN, this method's emission peaks were 0.15 to 0.9 eV too low.", "These further numbers aren't settled. A state at a charge of −1 isn't counted, since this method can't put a further, loosely held hole on the same footing as the trapped first one. If it is counted, then by r²SCAN's own states, at +1, 0, −1, −2 and −3, without the trapped one, the metastable (−1/−2) lies 0.94 eV above the valence-band top, and (+1/−2) lies 1.35 eV above the valence-band top.", "By this method a hole also traps itself in the perfect crystal, by 0.79 eV, so no more than the rest of its depth binds it to the defect. Whether a charge more positive than −1 is stable isn't known, since that turns on an energy that this method can't give.", "These numbers aren't settled, and are only for information. The charges that came out stable are +1, −2 and −3. With the Fermi level at the valence-band top, the formation energy came out at 6.11 eV at a charge of 0 and 7.42 eV or less at −1. A bound isn't a run's energy, but that of the next charge with a weakly bound carrier added. Counted from the valence-band top, the runs put the level (+1/−2) at 1.05 eV.", "O₂ is taken as no richer than at 1000 K and 1 bar, and all else is at 0 K. With the Fermi level less than 2.89 eV below the conduction-band bottom its energy is below zero, so it would form until it had pushed the Fermi level back. No growth is in equilibrium with so unstable a crystal. Its own atoms' chemical potentials are on average 0.06 eV higher than those that are used, and one element's may be many times that, which would shift the formation energies, but not the levels.", "The size correction reaches 2.7 eV, so the energy at a charge of −3 is less sure. Only the nearest neighbours are listed, so longer bonds may be left out. HSE06 often makes so wide a gap too narrow, by a few tenths of an eV or, in the widest, by over 2 eV, so levels may lie further from one edge or both than is given, and one just inside the true gap may be missed. The edges' error also passes into the formation energies of charged states, and of those with a shallow or localised carrier."]}, "run_times": {"this_property": ["Our DFT code, r²SCAN single point (13 atoms, 80 k-points): 5 s on 4 vCPUs (Intel Xeon 6975P-C).", "Our DFT code, HSE06 single point with band energies (13 atoms, 48 k-points, bands at 1 k-point): 3.9 min on 16 vCPUs (AMD EPYC).", "Our DFT code, r²SCAN single point with band energies (13 atoms, 144 k-points, bands at 4 k-points): 7 s on 4 vCPUs (AMD EPYC).", "Our DFT code, r²SCAN DFPT Γ-point phonons, permittivity and Born charges with their ground state (13 atoms, 80 k-points, further k-points of its own for the field's response): 16 s on 16 vCPUs (AMD EPYC).", "pydefect, finite-size charge corrections, 45 runs: 2 to 4 s each on 4 vCPUs, summing to 1.7 min.", "Its runs, timed or not, include those on the perfect crystal, and any on an element, but not those behind its hull of competing phases."]}}